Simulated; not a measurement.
{"formula": "Ca3Ni7Sn2", "space_group": "R-3m", "property": "plasma frequency and Fermi velocity", "method": {"name": "r²SCAN", "program": "The DFT code and BoltzTraP2 26.3.1", "known_error": "In our tests on 28 metals, its plasma frequencies missed the measured ones by 13% in the median and were mostly too high, most of all in the magnets Fe and FeSn, at 1.7 and 2.6 times the measured."}, "notes": ["BoltzTraP2 interpolated the bands from 290 irreducible k-points. The sums over the Fermi surface are at 300 K, without spin–orbit coupling. The plasma frequency is Drude's, unscreened. All electrons are taken to have one mean free path λ, which isn't calculated. Correlations that make electrons heavier are left out."], "structure": {"cell": {"a": 5.36, "c": 23.872}, "sites": [["Ca", "3a", 0, 0, 0], ["Ca", "6c", 0, 0, 0.1415], ["Ni", "3b", 0, 0, 0.5], ["Ni", "18h", 0.1582, 0.8418, 0.4186], ["Sn", "6c", 0, 0, 0.3295]], "relaxed_in": "r²SCAN", "starting_structure": "a calculated one from the Alexandria database"}, "values": {"plasma_frequency_eV": 3.21, "rms_fermi_velocity_1e5_m_per_s": 3.7, "resistivity_times_mean_free_path_1e-16_ohm_m2": 18.8, "lowest_plasma_frequency_eV": 1.98, "highest_plasma_frequency_eV": 4.81, "resistivity_times_mean_free_path_along_best_axis_1e-16_ohm_m2": 8.89, "resistivity_times_mean_free_path_along_worst_axis_1e-16_ohm_m2": 42.2}, "ground_state": {"method": "r²SCAN", "program": "dft", "energy_above_hull_meV_per_atom": 154, "magnetic_order": "none"}, "notes_on_the_results": {"notes": ["The plasma frequency is 1.98 eV in the ab plane and 4.81 along c, with a root mean square of 3.21. On their own k-mesh, these sums have 0.47 states per eV and atom at the Fermi level.", "The resistivity times λ is 42.2 × 10⁻¹⁶ Ω m² in the ab plane and 8.89 along c, with a harmonic mean of 18.8."]}, "run_times": {"this_property": ["r²SCAN single point with band energies (12 atoms, 256 k-points, bands at 48 k-points): 43 s on 4 vCPUs (Intel Xeon).", "r²SCAN single point with band energies, 4 runs (12 atoms, 256 k-points): from 22 s (bands at 290 k-points) to 45 s (bands at 320 k-points) on 16 vCPUs (Intel Xeon), summing to 2.0 min.", "BoltzTraP2, band interpolation and Boltzmann transport, 3 runs (12 atoms, 8 bands): from 3 s (48 irreducible k-points) to 4 s (290 irreducible k-points) on 4 vCPUs (AMD EPYC), summing to 11 s.", "Together these used 36 vCPU-minutes."]}}